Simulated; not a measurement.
{"formula": "GaSb", "space_group": "F-43m", "property": "sound speeds, the Debye temperature, and rough estimates of the thermal conductivity", "method": {"name": "Christoffel's equation for sound, starting from the crystal as relaxed in LAK", "program": "VASP 6.6.1", "run_in": "LAK", "by_quantity": ["Debye temperature, longitudinal speed of sound, transverse speed of sound: LAK, from the elastic constants"], "in_general": "The elastic constants, from strained cells in the ground state's own method, give the speeds and the Debye temperature. Cahill's model gives the conductivity of a glass, and Slack's formula a rough one for the crystal, with no scattering calculated and the anharmonicity guessed from Poisson's ratio. In our test on 51 measured crystals, with r²SCAN's elastic constants, Slack's was typically off by a factor of 2.6, either way. The ground state's own program gives the stresses. Our own scripts fit the elastic constants to them, and apply the published formulas."}, "structure": {"cell": {"a": 6.268}, "sites": [["Ga", "4a", 0, 0, 0], ["Sb", "4c", 0.25, 0.25, 0.25]], "relaxed_in": "LAK", "starting_structure": "a calculated one from the Materials Project"}, "values": {"longitudinal_sound_speed_of_a_polycrystal_in_km/s": 4.35, "shear_sound_speed_of_a_polycrystal_in_km/s": 2.65, "Debye_mean_of_the_sound_speeds_in_km/s": 2.91, "highest_sound_speed_in_any_direction_in_km/s": 4.61, "lowest_sound_speed_in_any_direction_in_km/s": 2.25, "acoustic_impedance_of_a_polycrystal_in_MRayl": 22.5, "Debye_temperature_from_the_elastic_constants_in_K": 276, "least_lattice_thermal_conductivity_at_300_K_by_Cahill's_model_in_W/(m_K)": 0.52, "lattice_thermal_conductivity_at_300_K_by_Slack's_formula_in_W/(m_K)": 25.4}, "notes_on_the_results": {"notes": ["Sound, from the elastic constants by VASP's LAK: in a polycrystal 4.35 km/s lengthwise and 2.65 in shear, from a bulk modulus of 49.5 GPa, a shear modulus of 36.2 GPa and a density of 5.16 g/cm³. Its acoustic impedance is 22.5 MRayl.", "The three waves' speeds in km/s are 4.04, 2.96 and 2.96 along a. Over all directions they range from 2.25 to 4.61.", "Debye temperature: 276 K, from a mean speed of 2.91 km/s, which is over the single crystal's directions and weights the slowest waves most.", "Cahill's model gives 0.52 W/(m K) at 300 K for the conductivity that its lattice would have as a glass, which is roughly the least that it could have.", "Slack's formula gives 25 W/(m K) at 300 K, for 2 atoms in the primitive cell and a Grüneisen parameter of 1.31, which is only guessed from Poisson's ratio, 0.21. No scattering of phonons was calculated."]}, "run_times": {"this_calculation": ["The learned potential PET-OMat, finite-difference Hessian to precondition DFT's relaxation, 2 runs (2 atoms): 9 s each on 4 vCPUs (AMD EPYC).", "VASP, LAK relaxation in a fixed cell for the elastic constants, 2 runs (2 atoms, 19×19×19 k-mesh, 3 steps): 13 to 15 min each on 16 vCPUs.", "Together these used 7.5 vCPU-hours."]}}